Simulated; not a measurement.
{"formula": "Ba2CaTe3", "space_group": "P-3m1", "property": "point defect", "of": {"defect": "Ba vacancy"}, "method": {"name": "HSE06 supercell at one k-point, with the atoms held where r²SCAN+rVV10 left them after a search in PBEsol, and corrected for its size", "program": "VASP 6.6.1, with our DFT code for the band gap and the permittivities, and pydefect 0.10.1 for the correction", "known_error": "This sort of defect wasn't checked systematically, but donors' levels deeper than 0.1 eV were 0.3 eV from measured ones on average, and anion vacancies' 0.5 eV; it binds localised holes less deeply than our study in r²SCAN, by up to 2 eV in the widest gaps."}, "notes": ["Charges from +4 to −2 were calculated, in a supercell of 48 atoms whose images lie 9.6 Å apart. There, at one mean-value k-point, away from Γ, VASP relaxed 43 defect structures with PBEsol, and then, with r²SCAN+rVV10, the best at each charge that the defect held. A relaxation stops, often at its first step in the second functional, once it is predicted to gain under 4 meV more in the first or 8 meV in the second, and that gain is counted. One that runs out of steps may have up to 50 meV left. The size correction (after Kumagai and Oba) uses a static permittivity of 11.4 to 11.5 by axis.", "The remaining notes are on the crystal's structure and ground state.", "The gap in r²SCAN+rVV10 is typically 20 to 30% too narrow, by our tests.", "With spin–orbit coupling a gap in r²SCAN+rVV10 is usually too narrow, so it needn't be nearer the real one than the gap without."], "caution": "Some of these results are doubtful; see the notes after them.", "values": {"stable_charges": null, "transition_levels": null}, "structure": {"cell": {"a": 4.797, "c": 11.804}, "sites": [["Ba", "2d", "1/3", "2/3", 0.3227], ["Ca", "1a", 0, 0, 0], ["Te", "1b", 0, 0, 0.5], ["Te", "2d", "1/3", "2/3", 0.8551]], "relaxed_in": "r²SCAN+rVV10", "starting_structure": "a calculated one from the Open Quantum Materials Database"}, "ground_state": {"method": "r²SCAN+rVV10", "program": "our DFT code", "energy_above_hull_meV_per_atom": 24, "magnetic_order": "none"}, "notes_on_the_results": {"notes": ["VASP then ran HSE06 on six of the defect's structures and on the perfect cell, with the atoms held. Those are the states that were stable in r²SCAN or might become so, and the hybrid hasn't tested any other charge. The valence-band top is the perfect cell's highest level, moved by r²SCAN's step from its k-point to the true top, and the gap of 2.2 eV is HSE06's by our DFT code. These values leave out spin–orbit coupling, which narrows the ground state's gap by 0.24 eV.", "Its levels in HSE06 aren't settled, since not every run finished soundly.", "Counting from the valence-band top, the study from r²SCAN+rVV10's energies, in the same gap, has (+2/−1) unsettled at 0.44 eV; (−1/−2) at 0.68 eV. That study's energy at a charge of −1 isn't plain r²SCAN's, whose self-interaction tends to spread a carrier. The trapped hole's energy is taken from its orbital, as calculated in the same structure without that carrier. Not all of that study's levels are settled.", "These further numbers aren't settled. By HSE06's own states, at +4, +2, +1, −1 and −2, the metastable (−1/−2) lies 0.36 eV above the valence-band top, and (+2/−2) lies 0.58 eV above the valence-band top."]}, "run_times": {"this_property": ["Our DFT code, r²SCAN single point, 2 runs (6 atoms): 6 s (50 k-points) and 13 s (243 k-points) on 4 vCPUs (AMD EPYC).", "Our DFT code, r²SCAN single point with band energies, 2 runs (6 atoms, 50 k-points): 10 s (bands at 20 k-points) and 15 s (bands at 52 k-points) on 4 vCPUs (AMD EPYC).", "Our DFT code, HSE06 single point with band energies (6 atoms, 50 k-points, bands at 1 k-point): 29 s on 16 vCPUs (AMD EPYC).", "Our DFT code, r²SCAN single point with band energies (6 atoms, 72 k-points, bands at 4 k-points): 6 s on 4 vCPUs (AMD EPYC).", "Our DFT code, r²SCAN DFPT Γ-point phonons, permittivity and Born charges with their ground state (6 atoms, 72 k-points, further k-points of its own for the field's response): 21 s on 16 vCPUs (AMD EPYC).", "pydefect, finite-size charge corrections, 58 runs: 2 to 5 s each on 4 vCPUs, summing to 2.5 min.", "Its runs, timed or not, include those on the perfect crystal, and the semilocal search for the defect's structures."]}}